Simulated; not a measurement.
{"formula": "NaBaP3O9", "space_group": "P2_12_12_1", "property": "relaxed structure and ground state", "method": {"name": "r²SCAN", "program": "ABINIT 10.8.3", "in_general": "The crystal is relaxed with density functional theory in ABINIT, a plane-wave PAW code, using r²SCAN, a meta-GGA functional, with spin. DFT starts from a learned potential's guess (PET-MAD or PET-OMat) where that lies near the starting structure, and from the starting structure too where the guess goes far. A few collinear magnetic orders are tried wherever a moment survives, and the relaxation keeps the starting symmetry unless such an order lowers it. All this is at 0 K, for perfectly ordered crystals, without zero-point energy, spin–orbit coupling, a Hubbard U or long-range dispersion forces. ABINIT's PAW files are the JTH set, which was made with PBE.", "caveats": ["With this program's PAW files, the formation energies of some oxides, nitrides and fluorides lay 0.04 to 0.07 eV per atom from another program's in tests."]}, "structure": {"cell": {"a": 5.792, "b": 11.108, "c": 12.354}, "sites": [["Na", "4a", 0.1025, 0.024, 0.365], ["Ba", "4a", 0.0967, 0.3927, 0.4176], ["P", "4a", 0.0902, 0.2997, 0.6855], ["P", "4a", 0.1014, 0.6514, 0.6439], ["P", "4a", 0.1149, 0.9121, 0.6296], ["O", "4a", 0.0118, 0.0616, 0.9274], ["O", "4a", 0.0225, 0.999, 0.5485], ["O", "4a", 0.0848, 0.1807, 0.7594], ["O", "4a", 0.0817, 0.4028, 0.7765], ["O", "4a", 0.1058, 0.7787, 0.5804], ["O", "4a", 0.1215, 0.8039, 0.8844], ["O", "4a", 0.1584, 0.0623, 0.1813], ["O", "4a", 0.1704, 0.3744, 0.1942], ["O", "4a", 0.1845, 0.6931, 0.1275]], "relaxed_in": "r²SCAN", "starting_structure": "a measured one from the Crystallography Open Database", "before_relaxation": {"space_group": "P2_12_12_1", "cell": {"a": 5.785, "b": 11.055, "c": 12.278}, "sites": [["Na", "4a", 0.1016, 0.0236, 0.3643], ["Ba", "4a", 0.0985, 0.392, 0.4193], ["P", "4a", 0.0905, 0.2992, 0.6863], ["P", "4a", 0.1043, 0.6526, 0.6424], ["P", "4a", 0.1152, 0.9134, 0.629], ["O", "4a", 0.0069, 0.0623, 0.9303], ["O", "4a", 0.0216, 0.9992, 0.5478], ["O", "4a", 0.0799, 0.1804, 0.7622], ["O", "4a", 0.085, 0.4043, 0.7769], ["O", "4a", 0.1114, 0.7794, 0.5791], ["O", "4a", 0.1168, 0.8027, 0.8846], ["O", "4a", 0.1548, 0.0595, 0.1807], ["O", "4a", 0.1622, 0.3703, 0.1937], ["O", "4a", 0.18, 0.6929, 0.1306]]}}, "values": {"volume_Å3_per_atom": 14.19, "density_g_per_cm3": 3.32, "formation_energy_eV_per_atom": -2.584, "band_gap_eV": 6.26, "least_direct_gap_eV": 6.26, "magnetic_order": "none"}, "measured": ["Measured at an unlisted temperature: a = 5.785 Å, b = 11.055 Å and c = 12.278 Å (Martin and Mitschler, Acta Crystallographica B 28, 2348, 1972; COD 2107409). The relaxed volume is 1.2% larger. In the measured cell, the relaxed fractional coordinates put every atom within 0.07 Å of its measured place."], "notes_on_the_results": {"notes": ["Relaxed NaBaP₃O₉: space group P2_12_12_1, 56 atoms in the primitive cell, 14.19 Å³ per atom, 3.32 g/cm³", "Neighbours: Na has 6 O at 2.33 to 2.55 Å [NaO₆ octahedron, angles 72 to 114°; 1 more O at 3.19 Å]. Ba has 8 O at 2.69 to 3.04 Å [1 more O at 3.42 Å]. P1, P2 and P3 have 4 O at 1.48 to 1.64 Å. O1, O2, O7 and O8 have 1 P at 1.48 to 1.49 Å, 1 Na at 2.33 to 2.55 Å and 1 Ba at 2.69 to 2.80 Å. O3, O4 and O5 have 2 P at 1.60 to 1.64 Å (124 to 129° apart). O6 and O9 have 1 P at 1.49 to 1.50 Å, 1 Na at 2.50 to 2.51 Å and 2 Ba at 2.76 to 3.04 Å. The shortest Na–Ba distance is 3.96 Å.", "Formation energy: −2.584 eV per atom, from bcc Na (space group Im-3m), bcc Ba (space group Im-3m), black P (space group Cmce; measured enthalpies usually start from red P or else from white P, which lies higher) and O₂ molecules.", "Magnetism: no moments survive from a start with parallel spins.", "Band gap (r²SCAN): 6.26 eV, direct, at Γ. The valence bands are as high at a point near k = (0.38, 0.17, 0.06), to within 0.01 eV. Here k is in the reciprocal axes of the conventional cell."]}, "run_times": {"this_calculation": ["The learned potential PET-MAD, first guess at the structure, which DFT may not use (56 atoms): 19 s on 4 vCPUs (AMD EPYC).", "ABINIT, r²SCAN single point, 2 runs (56 atoms): 21 min (8 k-points, spin-polarised, light settings) and 31 min (45 k-points) on 16 vCPUs.", "The learned potential PET-OMat, finite-difference Hessian to precondition DFT's relaxation (56 atoms): 21 s on 4 vCPUs (AMD EPYC).", "ABINIT, r²SCAN relaxation (56 atoms, 8 k-points, 4 steps): 99 min on 16 vCPUs (AMD EPYC).", "ABINIT, r²SCAN single point with band energies (56 atoms, 12 k-points, bands at 73 k-points): 63 min on 16 vCPUs (AMD EPYC).", "Together these used 57 vCPU-hours."]}}